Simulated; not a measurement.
{"formula": "MnCuAuZn", "space_group": "F-43m", "property": "magnetic moments under pressure", "method": {"name": "r²SCAN, from cells of slightly less and more volume with the shape and atoms relaxed, at 0 K", "program": "dft", "known_error": "In our tests of r²SCAN on three strongly magnetic metals, the net moment's fall with pressure was within 12% of the measured one in two of them, but three times too small in YFe₂, and in 29 crystals whose d ln m/d ln V was 1 or more, another meta-GGA found no magnetic order in half, and typically differed by a factor of two in the rest."}, "notes": ["The values leave out spin–orbit coupling.", "The remaining notes are on the crystal's structure and ground state.", "r²SCAN can give a metal moments that are too large, or that the real one lacks, and can choose the wrong order."], "values": {"log_moment_slope_with_log_volume": 0.4, "hydrostatic_bulk_modulus_GPa": 122}, "structure": {"cell": {"a": 6.148}, "sites": [["Mn", "4a", 0, 0, 0], ["Cu", "4c", 0.25, 0.25, 0.25], ["Au", "4d", 0.75, 0.75, 0.75], ["Zn", "4b", 0.5, 0.5, 0.5]], "relaxed_in": "r²SCAN", "starting_structure": "a calculated one from the Open Quantum Materials Database"}, "ground_state": {"method": "r²SCAN", "program": "dft", "energy_above_hull_meV_per_atom": 59, "magnetic_order": "ferromagnetic"}, "notes_on_the_results": {"notes": ["With 2% less and more volume (steps of 0.02 in ln V), and the shape and atoms relaxed, in the same magnetic order, the pressure changes by +2.57 and −2.33 GPa, which is a bulk modulus of 122 GPa.", "The integral of the spin density's size, which is 1.15 μB per atom, changes by −0.82% when squeezed and by +0.79% when stretched, so d ln m/d ln V is 0.40. The net moment changes by −0.048 and +0.047 μB per formula unit."]}, "run_times": {"this_property": ["r²SCAN relaxation in a fixed cell, 3 runs (4 atoms, 15×15×15 k-mesh, spin-polarised, 1 step): 9 to 15 s each on 16 vCPUs (Intel Xeon), summing to 37 s."]}}